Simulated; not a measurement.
{"formula": "VPd2Au", "space_group": "P4/mmm", "property": "relaxed structure and formation energy", "method": {"name": "r²SCAN", "program": "dft", "known_error": "On magnetic metals in our tests, it missed measured formation enthalpies by 0.08 eV per atom and volumes by 2% on average. Its competing phases and elements may have used any of our builds. Put on one zero, their energies agreed within 0.13 meV per atom in nine of ten, but about one magnetic run in fifty ended in another state."}, "notes": ["A learned potential took the relaxation's first steps, and DFT finished it. No distortion of lower symmetry was looked for, except any that an order of spins or orbitals brings, so the crystal may be unstable against one.", "The values with spin–orbit coupling rest on a further run, with no atom moved and the spins started along c. All the others leave it out.", "The hull is built from a list of measured and predicted phases of these elements, in the same method. Most of those were relaxed by a learned potential and then loosely by DFT, which in a few left the potential's cell as it was.", "In our tests the cohesive energies of 22 transition metals missed by 0.4 eV per atom on average, and a compound carries its elements' errors in proportion.", "The states at the Fermi level are averaged over about 0.1 eV.", "The formation energy is relative to bcc V, fcc Pd (ferromagnetic in r²SCAN, unlike the real metal; the moments lower that metal by about 10 meV per Pd atom) and fcc Au.", "r²SCAN can give a metal moments that are too large, or that the real one lacks, and can choose the wrong order."], "caution": "Some of these results are doubtful; see the notes after them.", "values": {"formation_energy_eV_per_atom": -0.234, "energy_above_hull_meV_per_atom": 11, "cohesive_energy_eV_per_atom": 4.31, "band_gap_eV": 0.0, "states_at_fermi_level_per_eV_per_atom": 0.83, "unenhanced_sommerfeld_coefficient_mJ_per_K2_per_mol_of_atoms": 1.95, "density_g_per_cm3": 12.48, "volume_Å3_per_atom": 15.33, "magnetic_order": "antiferromagnetic", "kind_of_order_is_decided_in_this_method": true, "net_moment_μB_per_formula_unit": 0.0, "formation_energy_with_spin_orbit_eV_per_atom": -0.236, "band_gap_with_spin_orbit_eV": 0.0, "states_at_fermi_level_with_spin_orbit_per_eV_per_atom": 0.83, "dimensions_of_bonding": 3, "is_polar": false, "nearest_neighbours_Å": {"V–Pd": 2.68, "Au–Au": 2.79}, "neighbours": {"V": "8 Pd at 2.68 Å and 4 V at 2.79 Å [cuboctahedron]", "Pd": "4 V at 2.68 Å, 4 Pd at 2.79 Å and 4 Au at 2.91 Å [cuboctahedron]", "Au": "4 Au at 2.79 Å and 8 Pd at 2.91 Å [cuboctahedron]"}, "shortest_distances_of_other_pairs_Å": {"V–Au": 3.95}, "lowest_mixture_of_other_formulas": [{"formula": "VPd3Au2", "space_group": "Cmmm", "share_of_atoms": 0.5, "formation_energy_eV_per_atom": -0.213, "structure_is_from": "Alexandria"}, {"formula": "VPd2", "space_group": "Immm", "share_of_atoms": 0.375, "formation_energy_eV_per_atom": -0.314, "structure_is_from": "the Materials Project"}, {"formula": "VAu2", "space_group": "Immm", "share_of_atoms": 0.125, "formation_energy_eV_per_atom": -0.168, "structure_is_from": "the Materials Project"}], "energy_above_that_mixture_meV_per_atom": 11}, "structure": {"cell": {"a": 2.786, "c": 7.903}, "sites": [["V", "1a", 0, 0, 0], ["Pd", "2h", 0.5, 0.5, 0.2295], ["Au", "1b", 0, 0, 0.5]], "relaxed_in": "r²SCAN", "before_relaxation": {"source": "a calculated one from the Alexandria database", "space_group": "P4/mmm", "cell": {"a": 2.812, "c": 7.825}, "sites": [["V", "1a", 0, 0, 0], ["Pd", "2h", 0.5, 0.5, 0.2262], ["Au", "1b", 0, 0, 0.5]]}}, "notes_on_the_results": {"notes": ["Another structure of this formula, one built by analogy with a form of MnPd₂Au, in space group Fm-3m, lies 90 meV per atom above the crystal.", "In its magnetic order, a distortion strains the crystal by up to 0.7%, which is averaged out in the structure that is given."]}, "run_times": {"relaxation_and_ground_state": ["The learned potential PET-OMat, first guess at the structure, which DFT may not use (4 atoms): 11 s on 4 vCPUs (AMD EPYC).", "r²SCAN single point, 15 runs: from 5 s (4 atoms, 128 k-points, spin-polarised) to 20 s (8 atoms, 400 k-points, spin-polarised, light settings) on 4 vCPUs (AMD EPYC), summing to 2.7 min.", "r²SCAN single point, 5 runs (spin-polarised): from 14 s (16 atoms, 150 k-points, light settings) to 26 s (8 atoms, 720 k-points) on 16 vCPUs, summing to 92 s.", "r²SCAN relaxation (4 atoms, 588 k-points, spin-polarised, 6 steps): 20 s on 4 vCPUs (AMD EPYC).", "r²SCAN relaxation, 4 runs (spin-polarised): from 14 s (4 atoms, 3,468 k-points, 4 steps) to 36 s (16 atoms, 192 k-points, 6 steps) on 16 vCPUs (AMD EPYC), summing to 85 s.", "r²SCAN single point with band energies (8 atoms, 720 k-points, bands at 304 k-points, spin-polarised): 26 s on 16 vCPUs (AMD EPYC).", "r²SCAN single point with density of states (8 atoms, 144 k-points, 1,152-point k-mesh for the density of states, spin-polarised): 14 s on 16 vCPUs (Intel Xeon).", "r²SCAN+SOC single point with density of states (8 atoms, 144 k-points, 1,152-point k-mesh for the density of states): 51 s on 16 vCPUs (AMD EPYC).", "Together these used 84 vCPU-minutes."]}}